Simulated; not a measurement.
{"film": "amorphous Ta₃N₅", "guest": "Ru", "charge": "+2", "method": "Plane-wave PAW DFT in our DFT code, at Γ, in fixed periodic cells with one added atom of the guest. Many starts were proposed by a learned potential, and r²SCAN found every structure here, with a cutoff of 330 eV, coarse grids and a held total spin. Energies are single points at those structures, with a free spin and the program's search for lower electronic states, in r²SCAN, r²SCAN+rVV10 and PBEsol at 570 eV, and in HSE06 and DD-PBE0 at 510 eV. (The cutoffs are smooth, and the program's warnings quote their upper ends, 10% higher.) Another method may prefer another site, spin or path than r²SCAN's. DD-PBE0 is PBE0 with 1/ε∞ of exact exchange, here 0.11. A full shell with a wide gap was tested for a magnetic state only in r²SCAN. There is no spin–orbit coupling, and no thermal or zero-point term. A cell's highest filled and lowest empty Kohn–Sham levels are given where they lie at the guest, shifted for its images, which can put them outside the gap.", "cells": "The film is modelled by 5 periodic cells, with no surface, which were chosen from 8 for a low energy and a wide gap. They were quenched from the melt, with springs to keep hot anions from pairing: 3 by the learned potential NEP89, under 1 GPa, at a median of about 40 K/ps and 2 by the learned potential PET-MAD-S 1.6 at a median of about 300 K/ps. The learned potential PET-MAD-S 1.6 then annealed each briefly and kept whichever of 230 or more local disturbances lowered it, and r²SCAN+rVV10 relaxed it to zero stress. This record uses 2 of them.", "check_against_measurements": "This film and charge haven't been checked. In the method's main check, which it missed, singly charged ions' barriers in SiO₂ and As₂Se₃ were about a quarter too low. Six looser comparisons were from 56% too low to 31% too high, and four disputed or doubtful measurements were missed by factors of 2 to 9.", "known_errors": "Cells' barriers scatter by a median 21% of their mean. A missed chain leaves a barrier too high, and a missed site too low. Searched twice as hard from another seed, 11 barriers under 2.8 eV moved by a mean of 7% (37% at worst). Higher ones are usually too high: 11 moved by a mean of 12% (39% at worst), mostly downwards. The RPA, at r²SCAN's structures, differed from 113 full shells' barriers by a mean of 4%, and VASP's r²SCAN from 14 barriers by 1%. In cells four times as large, 9 barriers at charge +1 moved by a mean of 1.4%, and 3 other saddles weren't found again. Real films have rarer and deeper traps, and other defects, than a few small cells do.", "film_alone": {"atoms_in_a_cell": {"N": 70, "Ta": 42}, "density_g_per_cm3": 10.28, "r²SCAN_permittivity_at_Γ_as_a_median_of_three_cells": {"static": 42.15, "optical": 8.98}, "gap_at_Γ_eV": {"r²SCAN": 1.71, "r²SCAN+rVV10": 1.7, "PBEsol": 1.41, "HSE06": 2.33, "DD-PBE0": 2.14}}, "definitions": "A cell's barrier is the highest top on the lowest chain of hops found that takes the guest from its lowest site to a site at least 10 Å away, and counts from the lowest site. The search, in r²SCAN, pulled the guest from the low sites in many directions, ran elastic bands between some of them, converged the saddles that mattered, and relaxed to both sides of each. The other methods were run only at the first site and r²SCAN's one or two highest tops, so they can miss their own highest. It's that atom's own barrier, with no field and no other defect. The charge is the whole cell's, and the barrier has no correction for its images. The film's strain energy is that of its atoms as they stand, with the guest taken away, over the untouched film. Its lasting change compares the last site with the first, each emptied and relaxed. Two of the film's atoms count as bonded up to 0.33 Å over their covalent radii's sum, unless both are Si, Ge, B or P and they share two or more N, O or C neighbours. A bond is listed as broken or made only if their distance also changes by over 0.5 Å, and a metal's contacts with metals, Si or Ge aren't listed.", "this_charge's_mean_energy_over_the_stablest_at_mid-gap_eV": {"r²SCAN": 0.0, "HSE06": 0.0}, "methods_spread_percent_of_r²SCAN's": 15, "methods_agree_on_the_cells'_order": true, "by_cell": {"cell 1": {"search": "6 paths that a learned potential proposed, 190 pulls and 13 bands met 123 sites and 23 converged saddles, in 10,230 force calls, of which the last 4,877 gained little or nothing.", "r²SCAN": {"lowest_site": {"film's_bonds_changed": {"broken": {"Ta–N": 1}, "made": {"Ta–N": 1}}, "neighbours_Å": "N 1.95, N 2.12, N 2.21, N 2.24, N 2.26", "guest's_Bader_charge_e": 0.97, "cell's_moment_μB": 0, "highest_filled_level": {"over_the_film's_valence_edge_eV": 0.32, "share_on_the_guest": 0.55}, "film's_strain_energy_eV": 1.78, "atoms_within_3.6_Å_of_the_guest_xyz": "N -0.77 -1.76 0.32; N -2.08 0.43 0.03; N -0.25 0.27 2.18; N -0.30 -0.60 -2.14; N 1.93 -1.16 -0.15; Ta 0.32 -1.68 2.18; N 1.94 2.12 -0.45; Ta -2.26 -0.39 -1.84; Ta 2.99 0.44 -0.42; Ta 1.43 -1.50 -2.25; Ta -2.73 -1.22 1.29; N 2.49 0.45 -2.41; Ta -1.07 -3.27 -0.88; N -1.60 3.17 -0.36"}, "highest_top": {"distance_from_the_lowest_site_Å": 9.6, "film's_bonds_changed_since_then": {"broken": {"Ta–N": 3}, "made": {"Ta–N": 4}}, "neighbours_Å": "N 1.88, N 2.01, N 2.04, N 2.10, N 2.54, Ta 2.58", "guest's_Bader_charge_e": 0.84, "cell's_moment_μB": 0.0, "guest's_Hirshfeld_moment_μB": 0.01, "highest_filled_level": {"over_the_film's_valence_edge_eV": 0.39, "share_on_the_guest": 0.32}, "lowest_empty_level": {"over_the_film's_valence_edge_eV": 1.01, "share_on_the_guest": 0.38}, "film's_strain_energy_eV": 3.74, "atoms_within_3.6_Å_of_the_guest_xyz": "N -1.11 -1.51 0.08; N 0.90 1.80 -0.03; N 0.27 0.44 1.97; N -0.96 1.02 -1.57; N 2.23 0.11 -1.21; Ta 2.27 0.64 1.04; Ta -1.10 -1.03 2.16; Ta 0.94 1.59 -2.06; Ta -2.41 1.58 -0.33; N -1.69 2.36 1.32; Ta 0.34 2.95 1.41; N 2.84 -1.50 0.91; N -0.49 -2.11 -2.66; N 0.17 -2.41 2.48; Ta -2.85 -2.05 -0.04"}, "hops": [{"top_eV": 2.77, "neighbours_at_the_top_Å": "N 2.02, N 2.07, N 2.08, N 2.31, N 2.68", "next_site_eV": 1.07, "neighbours_there_Å": "N 2.05, N 2.06, N 2.08, N 2.17, N 2.22, Ta 2.60", "guest_moves_Å": 5.6, "film's_largest_move_Å": 0.7, "lesser_sites_passed": 5}, {"top_eV": 2.32, "neighbours_at_the_top_Å": "N 2.00, N 2.11, N 2.16, N 2.25, N 2.33, N 2.37, Ta 2.53", "next_site_eV": 0.92, "neighbours_there_Å": "N 2.05, N 2.06, N 2.12, N 2.12, N 2.26, N 2.50, Ta 2.65", "guest_moves_Å": 1.5, "film's_largest_move_Å": 0.9, "lesser_sites_passed": 2}, {"top_eV": 2.55, "neighbours_at_the_top_Å": "N 1.82, N 2.08, N 2.12, N 2.74", "next_site_eV": 1.91, "neighbours_there_Å": "N 1.83, N 2.14, N 2.14, N 2.19, Ta 2.62, Ta 2.72, N 2.73", "guest_moves_Å": 2.2, "film's_largest_move_Å": 0.8, "lesser_sites_passed": 1}, {"top_eV": 2.58, "neighbours_at_the_top_Å": "N 1.84, N 2.02, N 2.22, N 2.35", "next_site_eV": 1.33, "neighbours_there_Å": "N 1.95, N 2.08, N 2.20, N 2.27, N 2.28", "guest_moves_Å": 1.4, "film's_largest_move_Å": 0.6, "lesser_sites_passed": 1}, {"top_eV": 2.03, "neighbours_at_the_top_Å": "N 1.91, N 2.03, N 2.14, N 2.32, Ta 2.62, N 2.67", "next_site_eV": 0.24, "neighbours_there_Å": "N 2.06, N 2.07, N 2.08, N 2.10, N 2.20, Ta 2.56", "guest_moves_Å": 2.5, "film's_largest_move_Å": 0.5, "lesser_sites_passed": 3}, {"top_eV": 2.86, "neighbours_at_the_top_Å": "N 1.88, N 2.01, N 2.04, N 2.10, N 2.54, Ta 2.58", "next_site_eV": 2.48, "neighbours_there_Å": "N 1.87, N 1.87, N 1.98, N 2.23", "guest_moves_Å": 1.3, "film's_largest_move_Å": 0.9, "lesser_sites_passed": 1}], "film's_bonds_changed_at_the_end": {"broken": {"Ta–N": 3}, "made": {"Ta–N": 4}}, "lasting_change_in_the_film_eV": 0.0}}, "cell 2": {"search": "11 paths that a learned potential proposed, 409 pulls and 15 bands met 210 sites and 45 converged saddles, in 18,094 force calls, of which the last 5,170 gained little or nothing.", "r²SCAN": {"lowest_site": {"film's_bonds_changed": {"broken": {"Ta–N": 10}, "made": {"Ta–N": 12}}, "neighbours_Å": "N 2.03, N 2.03, N 2.09, N 2.10, N 2.19", "guest's_Bader_charge_e": 0.96, "cell's_moment_μB": 0, "highest_filled_level": {"over_the_film's_valence_edge_eV": 0.62, "share_on_the_guest": 0.59}, "film's_strain_energy_eV": 1.09, "atoms_within_3.6_Å_of_the_guest_xyz": "N 0.18 -1.87 0.76; N 1.31 1.36 0.75; N 1.13 -0.91 -1.50; N -0.35 1.83 -0.96; N -1.29 0.91 1.53; Ta -2.19 1.57 -0.22; Ta 0.48 0.89 2.53; Ta 2.04 -2.09 0.03; N -3.03 -0.43 0.01; N 2.86 -0.78 1.17; Ta 1.52 2.75 -0.79; N 0.60 -0.89 3.31; N -2.47 0.92 -2.29; Ta -2.91 -0.32 1.96; Ta 0.34 -2.45 -2.57; Ta 1.88 0.12 -3.07"}, "highest_top": {"distance_from_the_lowest_site_Å": 8.6, "film's_bonds_changed_since_then": {"broken": {"Ta–N": 17}, "made": {"Ta–N": 15}}, "neighbours_Å": "N 2.06, N 2.10, N 2.11, N 2.22, N 2.36, N 2.44, Ta 2.48, Ta 2.67", "guest's_Bader_charge_e": 0.91, "cell's_moment_μB": 0, "highest_filled_level": {"over_the_film's_valence_edge_eV": 0.52, "share_on_the_guest": 0.5}, "film's_strain_energy_eV": 2.69, "atoms_within_3.6_Å_of_the_guest_xyz": "N 1.67 1.08 -0.54; N -1.10 1.11 1.40; N 0.71 -1.16 -1.61; N -0.42 -1.87 1.12; N -0.89 1.42 -1.66; N 1.21 0.13 2.12; Ta 0.52 2.25 0.91; Ta 0.79 0.70 -2.45; Ta -0.36 -2.65 -0.81; Ta -0.86 -0.48 2.72; N 2.64 -1.69 0.21; N -2.25 -2.39 -0.92"}, "hops": [{"top_eV": 2.74, "top_is": "the highest point of a pull or a band, as no saddle converged", "neighbours_at_the_top_Å": "N 1.89, N 2.00, N 2.10, N 2.22, N 2.34, Ta 2.56, Ta 2.62, N 2.70", "next_site_eV": 0.68, "neighbours_there_Å": "N 2.09, N 2.10, N 2.12, N 2.12, N 2.24, N 2.29", "guest_moves_Å": 3.6, "film's_largest_move_Å": 0.4, "lesser_sites_passed": 1}, {"top_eV": 3.29, "neighbours_at_the_top_Å": "N 2.04, N 2.07, N 2.10, N 2.16, N 2.32, Ta 2.52", "next_site_eV": 0.58, "neighbours_there_Å": "N 2.02, N 2.02, N 2.08, N 2.10, N 2.20", "guest_moves_Å": 3.6, "film's_largest_move_Å": 0.8, "lesser_sites_passed": 2}, {"top_eV": 3.14, "neighbours_at_the_top_Å": "N 2.05, N 2.09, N 2.13, N 2.15, N 2.26, Ta 2.50, Ta 2.54, N 2.55", "next_site_eV": 1.13, "neighbours_there_Å": "N 2.08, N 2.12, N 2.14, N 2.17, N 2.19, N 2.22, Ta 2.63", "guest_moves_Å": 1.5, "film's_largest_move_Å": 1.5, "lesser_sites_passed": 1}, {"top_eV": 3.12, "neighbours_at_the_top_Å": "N 1.94, N 2.06, N 2.19, N 2.23, N 2.63", "next_site_eV": 1.2, "neighbours_there_Å": "N 2.03, N 2.06, N 2.07, N 2.12, N 2.36", "guest_moves_Å": 4.7, "film's_largest_move_Å": 0.4, "lesser_sites_passed": 4}, {"top_eV": 3.36, "neighbours_at_the_top_Å": "N 1.89, N 1.99, N 2.05, N 2.12, Ta 2.60", "next_site_eV": 0.95, "neighbours_there_Å": "N 2.06, N 2.06, N 2.06, N 2.11, N 2.12, N 2.20, Ta 2.66", "guest_moves_Å": 3.8, "film's_largest_move_Å": 1.4, "lesser_sites_passed": 3}, {"neighbours_at_the_top_Å": "N 2.06, N 2.10, N 2.11, N 2.22, N 2.36, N 2.44, Ta 2.48, Ta 2.67", "next_site_eV": 2.23, "neighbours_there_Å": "N 1.98, N 2.08, N 2.23, N 2.25, N 2.35", "guest_moves_Å": 3.1, "film's_largest_move_Å": 1.4, "lesser_sites_passed": 4}], "film's_bonds_changed_at_the_end": {"broken": {"Ta–N": 11}, "made": {"Ta–N": 11}}, "lasting_change_in_the_film_eV": 0.55}}}, "doubts": ["Some of these results are doubtful; see the notes after them."], "notes_on_the_results": {"doubts": ["At the highest top in cell 1, the state in HSE06 has a moment of about 2 μB, but the structure was found with 0."]}, "run_times": ["further relaxations at one charge, in r²SCAN at the searches' cutoff, in our DFT code, 2 runs (113 atoms): 1,677 to 2,502 s each on 16 vCPUs (AMD EPYC 9755, Intel Xeon).", "a stretch of the search for hops, in r²SCAN at the searches' cutoff, in our DFT code, 4 runs (113 atoms): 3,678 to 8,495 s each on 16 vCPUs (AMD EPYC, Intel Xeon, Intel Xeon 6975P-C).", "searches for saddles and their ends with a learned potential, and not DFT, 4 runs (113 atoms): 434 to 709 s each on one shared H100.", "saddles from proposed paths, in r²SCAN at the searches' cutoff, in our DFT code, 2 runs (113 atoms): 4,386 to 8,725 s each on 16 vCPUs (Intel Xeon).", "a stretch of the search for hops, in r²SCAN at the searches' cutoff, in our DFT code, 2 runs (113 atoms): 134 to 1,130 s each on one H100.", "single points in r²SCAN, with the search for lower states, in our DFT code, 7 runs (112 to 113 atoms): 423 to 5,520 s each on 8 vCPUs (AMD EPYC, Intel Xeon).", "single points in r²SCAN, then r²SCAN+rVV10, then PBEsol, with the search for lower states, in our DFT code, 6 runs (113 atoms): 751 to 3,932 s each on 8 vCPUs (AMD EPYC, Intel Xeon).", "single points in HSE06, then DD-PBE0, with the search for lower states, in our DFT code, 6 runs (113 atoms): 44 to 130 s each on one H100.", "relaxations of the film with the guest taken out, in r²SCAN at the searches' cutoff, in our DFT code, 2 runs (112 atoms): 501 to 555 s each on 4 vCPUs (Intel Xeon)."]}